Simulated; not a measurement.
{"material": "amorphous Ge₃₇Te₃₄Se₂₉", "family": "selector and phase-change alloys", "design": {"base": "Se", "second": "Ge", "second_percent": 37, "third": "Te", "third_percent": 34, "fourth": null, "fourth_percent": 0}, "nominal_atomic_percent": {"Ge": 37.0, "Se": 29.0, "Te": 34.0}, "method": "One cell of this glass, which learned potentials quenched from the melt and DFT then relaxed. One cell's values scatter about the glass's. The melts were cooled under a load, which was chosen to bring six trial glasses near their measured densities. So fast a quench leaves more disorder than a real glass has, and the composition may really crystallise or unmix. VASP then calculated the cells in r²SCAN+rVV10 at one k-point, without spin. A cell counts as relaxed if no force is over 0.15 eV/Å. A learned potential proposes how the ions follow a strain or a field, and directions in which it slides are pinned. That can leave one cell's modulus a fifth too high. The moduli are Voigt's averages, an upper bound. Neighbours are counted within 0.4 Å of the sum of their covalent radii but not across four-membered rings, and their means are over the atoms. The mean bond length averages each kind of bond's median. The formation energy is from the elements' crystals and molecules, whose runs had their own cutoff and k-meshes, with no correction. The electrons' responses are plain r²SCAN's. The spectrum is of independent electrons on a finer mesh, with the empty bands raised by HSE06's shift. Tauc's line is fitted where α is 100,000 to 400,000 per cm. The index is at 1550 nm, from that spectrum alone. The index leaves out the defects' absorption, below the Tauc gap or under 0.25 eV in r²SCAN. A nearly gapless cell's index can be a fifth from the others'.", "check_against_measurements": {"summary": "Against measurements on chalcogenide films and glasses, this method's mean error, and its root-mean-square error in a change, were: density 3% low and 4% (32 cases, and 1 with no value); Young's modulus 14% low and 20% (32 cases); index 7% high and 11% (18 cases); dielectric constant κ 4% high and 24% (8 cases, and 2 with no value); Tauc gap 22% low and 29% (27 cases). Over amorphous materials of all sorts, they were 1% high and 2% for 50 bond lengths, and 1% high and 13% for 53 coordination numbers. Between like materials the Tauc gap did no better than predicting no change. There were too few cases to judge dielectric constant κ. No formation energy or thermal conductivity was compared.", "properties": {"density": {"bar": "met", "least_change_taken_as_resolved": "10%"}, "Young's modulus": {"bar": "missed, with an error in a change of 20%, against a bar of 13% and 44% for predicting no change", "least_change_taken_as_resolved": "22%"}, "refractive index": {"bar": "missed, with an error in a change of 11%, against a bar of 3.5% and 22% for predicting no change", "least_change_taken_as_resolved": "13%"}, "mean bond length": {"bar": "missed, with an error in a change of 2.7% among films, against a bar of 2% and 22% for predicting no change", "least_change_taken_as_resolved": "4%"}, "mean coordination number": {"bar": "missed, with an error in a change of 13% (15% among films), against a bar of 10% and 69% for predicting no change", "least_change_taken_as_resolved": "17%"}}, "failed": {"Tauc gap, between like materials": "an error in a change of 29%, against a bar of 9% and 24% for predicting no change"}}, "atoms_in_the_cell": {"Ge": 37, "Se": 29, "Te": 34}, "density_g_per_cm3": 5.012, "youngs_modulus_gpa": 22.72, "mean_coordination": 2.72, "mean_bond_length_angstrom": 2.548, "formation_energy_ev_per_atom": -0.062, "static_dielectric_constant": 18.883, "refractive_index": 3.633, "tauc_gap_ev": 0.76, "bulk_modulus_gpa": 18.838, "shear_modulus_gpa": 8.745, "electronic_dielectric_constant": 11.171, "hse06_gap_between_levels_at_gamma_ev": 0.787, "failures": [], "structure_from_the_learned_potential": {"cubic_cell_side_angstrom": 14.605, "positions_angstrom": {"Ge": [[6.197, 12.171, 12.225], [9.173, 7.265, 12.269], [8.824, 4.835, 9.481], [2.513, 3.997, 4.703], [8.108, 0.542, 0.011], [10.642, 3.966, 5.57], [14.259, 10.809, 1.288], [1.698, 4.59, 1.017], [1.12, 11.166, 10.23], [1.79, 13.469, 9.257], [13.948, 12.308, 7.201], [6.845, 7.694, 2.24], [7.213, 8.505, 13.141], [3.807, 14.582, 11.781], [7.384, 8.194, 9.052], [2.885, 14.286, 3.964], [10.447, 6.288, 2.806], [1.213, 6.606, 9.153], [6.177, 13.307, 5.202], [4.59, 10.663, 0.858], [5.624, 1.345, 1.902], [2.032, 4.346, 12.476], [9.909, 12.919, 11.706], [13.626, 4.229, 3.4], [12.938, 12.336, 12.456], [11.047, 12.56, 1.533], [0.785, 2.668, 11.122], [9.733, 12.485, 5.323], [7.723, 13.622, 8.665], [3.408, 3.934, 8.675], [9.818, 1.128, 3.073], [12.585, 5.721, 11.315], [0.059, 1.135, 5.552], [1.161, 8.308, 3.587], [1.612, 9.598, 6.788], [7.482, 4.274, 3.725], [12.917, 10.751, 5.528]], "Se": [[4.169, 13.209, 9.893], [4.208, 12.345, 4.073], [0.587, 5.696, 13.802], [11.838, 2.632, 3.968], [14.291, 7.326, 10.981], [10.774, 11.207, 13.046], [9.288, 14.224, 6.839], [7.904, 14.19, 12.398], [6.633, 2.448, 0.006], [7.157, 14.073, 1.944], [5.338, 9.373, 2.862], [11.716, 14.372, 11.517], [1.733, 12.044, 6.893], [10.658, 6.305, 5.203], [3.073, 8.808, 5.162], [1.191, 2.957, 8.794], [4.528, 13.37, 13.664], [3.296, 3.421, 14.239], [1.735, 10.492, 2.326], [6.646, 6.426, 4.256], [8.409, 3.193, 5.639], [7.342, 5.988, 8.049], [13.428, 14.566, 7.388], [10.716, 10.524, 6.333], [8.983, 11.833, 9.84], [3.327, 0.78, 1.83], [5.518, 2.925, 3.666], [0.419, 2.843, 2.079], [11.285, 13.729, 3.841]], "Te": [[3.674, 8.657, 13.789], [12.312, 10.211, 2.929], [13.536, 13.237, 0.529], [12.917, 6.282, 1.976], [13.896, 8.473, 6.331], [13.242, 10.985, 9.426], [7.245, 9.432, 6.753], [2.9, 6.159, 2.679], [2.519, 9.069, 9.18], [12.839, 3.096, 11.476], [5.229, 2.193, 11.547], [5.896, 6.692, 14.555], [5.691, 8.758, 11.039], [0.385, 13.722, 3.784], [6.001, 11.782, 7.583], [9.877, 8.573, 10.081], [9.488, 2.383, 8.951], [0.053, 4.834, 5.671], [5.39, 2.264, 8.845], [1.608, 10.744, 12.894], [11.142, 6.167, 9.003], [11.886, 3.299, 7.809], [13.988, 9.311, 13.749], [9.046, 4.372, 1.671], [2.779, 1.089, 6.169], [3.677, 5.518, 6.684], [1.183, 0.271, 12.11], [8.008, 4.947, 11.902], [11.38, 6.668, 13.488], [3.429, 5.7, 10.712], [10.621, 0.87, 0.471], [7.267, 10.785, 14.424], [9.357, 8.488, 1.92], [7.777, 11.431, 4.028]]}}, "structure_relaxed_by_dft": {"cubic_cell_side_angstrom": 14.56, "positions_angstrom": {"Ge": [[6.097, 12.074, 12.105], [9.141, 7.217, 12.28], [8.889, 4.847, 9.401], [2.47, 4.012, 4.775], [8.13, 0.543, 14.424], [10.686, 4.021, 5.512], [14.019, 10.753, 1.257], [1.753, 4.505, 1.07], [1.095, 11.045, 10.218], [1.744, 13.362, 9.26], [13.748, 12.253, 7.34], [6.764, 7.515, 2.182], [7.142, 8.428, 13.142], [3.742, 14.552, 11.784], [7.42, 8.23, 8.97], [2.845, 14.257, 4.022], [10.425, 6.314, 2.721], [1.348, 6.426, 9.054], [5.992, 13.242, 5.202], [4.503, 10.594, 0.913], [5.67, 1.267, 1.923], [2.083, 4.388, 12.449], [9.83, 12.844, 11.573], [13.575, 4.249, 3.403], [12.866, 12.274, 12.4], [10.766, 12.333, 1.445], [0.863, 2.697, 11.116], [9.61, 12.484, 5.321], [7.582, 13.551, 8.627], [3.579, 3.872, 8.615], [9.517, 0.995, 2.953], [12.649, 5.668, 11.286], [0.249, 1.202, 5.96], [1.083, 8.361, 3.664], [1.623, 9.662, 6.794], [7.526, 4.208, 3.746], [12.979, 11.253, 5.125]], "Se": [[4.16, 13.168, 9.916], [4.095, 12.254, 3.988], [0.644, 5.675, 13.846], [11.789, 2.684, 3.86], [14.412, 7.169, 10.974], [10.653, 11.141, 12.954], [9.012, 14.264, 6.726], [7.828, 14.146, 12.224], [6.616, 2.417, 0.04], [7.284, 13.956, 1.827], [5.239, 9.201, 2.804], [11.638, 14.266, 11.306], [1.724, 12.074, 6.979], [10.597, 6.362, 5.118], [3.074, 8.835, 5.18], [1.368, 2.856, 8.785], [4.478, 13.249, 13.614], [3.293, 3.328, 14.182], [1.461, 10.62, 2.477], [6.573, 6.31, 4.256], [8.484, 3.197, 5.693], [7.411, 6.021, 7.972], [13.642, 0.004, 7.843], [10.853, 10.748, 6.294], [8.929, 11.751, 9.696], [3.364, 0.75, 1.864], [5.626, 2.76, 3.748], [0.457, 2.813, 2.16], [11.048, 13.664, 3.729]], "Te": [[3.562, 8.655, 13.71], [11.929, 9.96, 2.562], [13.228, 13.186, 0.631], [12.958, 6.403, 2.038], [13.838, 8.825, 6.054], [13.168, 10.723, 9.6], [7.344, 9.486, 6.654], [2.989, 5.992, 2.745], [2.508, 8.965, 9.165], [12.852, 3.053, 11.414], [5.221, 2.182, 11.525], [5.707, 6.605, 14.437], [5.731, 8.741, 10.968], [0.306, 13.985, 3.883], [5.886, 11.654, 7.586], [9.892, 8.559, 10.12], [9.682, 2.426, 8.925], [0.001, 4.975, 5.678], [5.551, 2.161, 8.833], [1.612, 10.759, 12.887], [11.193, 6.229, 8.996], [12.027, 3.412, 7.719], [13.919, 9.328, 13.634], [9.012, 4.366, 1.634], [3.089, 0.965, 6.276], [3.69, 5.575, 6.693], [1.145, 0.349, 12.218], [7.968, 4.916, 11.803], [11.368, 6.561, 13.437], [3.579, 5.629, 10.642], [10.59, 0.948, 0.406], [7.169, 10.74, 14.378], [9.238, 8.462, 1.782], [7.643, 11.381, 4.054]]}}, "run_times": ["melt and quench on a learned NEP in LAMMPS, and an anneal on PET-MAD-S 1.6, 6 runs (100 atoms): 990 to 1,355 s each on 4 vCPUs (AMD EPYC).", "r²SCAN+rVV10 relaxation in VASP, 6 runs (100 atoms): 687 to 1,563 s each on 16 vCPUs (AMD EPYC).", "r²SCAN response to a field in VASP, 4 runs (100 atoms): 2,495 to 4,052 s each on 16 vCPUs (AMD EPYC).", "r²SCAN+rVV10 force constants in VASP, 4 runs (100 atoms): 489 to 977 s each on 16 vCPUs (AMD EPYC).", "r²SCAN+rVV10 elastic constants in VASP, 6 runs (100 atoms): 946 to 1,391 s each on 16 vCPUs (AMD EPYC).", "HSE06 levels in VASP, 4 runs (100 atoms): 191 to 345 s each on 16 vCPUs (AMD EPYC, Intel Xeon).", "r²SCAN optical spectrum in VASP, 4 runs (100 atoms): 418 to 891 s each on 16 vCPUs (AMD EPYC)."]}